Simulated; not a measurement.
{"formula": "HgSbP", "space_group": "P3m1", "property": "Bader charges", "method": {"name": "r²SCAN+rVV10, with Bader's analysis of the density", "program": "our DFT code", "known_error": "In our tests on over 100 crystals, our DFT code's and VASP's mean charges of an element differed by 0.01 e in the median, and by about 0.3 e at most, in perchlorates, where our DFT code's match a calculation with all the electrons."}, "notes": ["A Bader charge is not an oxidation state: in a salt it's usually smaller, and in an alloy it also counts how the atoms share the space.", "Our own script averages the atoms' charges, and gives any maximum of the density on a bond between two like atoms of a non-metal or metalloid to those atoms.", "Electrons between the atoms, as in an electride, count as an atom's unless the density has a maximum there.", "The values leave out spin–orbit coupling."], "caution": "The crystal's structure or ground state is in some doubt; see the notes after the results.", "structure": {"cell": {"a": 3.86, "c": 5.565}, "sites": [["Hg", "1a", 0, 0, 0], ["Sb", "1b", "1/3", "2/3", 0.4003], ["P", "1c", "2/3", "1/3", 0.658]], "relaxed_in": "r²SCAN+rVV10", "starting_structure": "a calculated one from the Alexandria database"}, "values": {"mean_charges_e": {"Hg": -0.01, "Sb": 0.56, "P": -0.55}, "mean_basin_volumes_Å3": {"Hg": 26.1, "Sb": 24.0, "P": 21.7}}, "ground_state": {"method": "r²SCAN+rVV10", "program": "our DFT code", "energy_above_hull_meV_per_atom": 122, "magnetic_order": "none"}, "notes_on_the_results": {"notes": ["The remaining notes are on the crystal's structure and ground state.", "The crystal's relaxation moved far from the starting structure.", "The crystal's strongest bonds, judged by their lengths, formed layers before its relaxation, and now form a three-dimensional network."]}, "run_times": {"this_property": ["Our DFT code, r²SCAN+rVV10 single point with Bader charges (3 atoms, 3,468 k-points): 24 s on 4 vCPUs (AMD EPYC)."]}}